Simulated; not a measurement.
{"subject": "A step of wet etching: the Sc–N bond of ScCl₂(H₂O)–NHSc(OH)₂(H₂O), attacked in water by HCl, with 3 further water molecules", "context": "The cluster is a free molecule that stands for one site of ScN, with no lattice to hold it. A metal starts with at most four neighbours here, fewer than it has in many solids, and so may react far more easily than its film. Its levels include its uptake of water, which is taken to be fast, so they aren't like for like with a nonmetal's. It can take up only the case's own few waters, which it shares with any second metal, so it may still have too few. The etchant is met in hydrochloric acid and the SC-2 clean. Clusters and etchants are crossed systematically, so this needn't be a workable etch, and one step's rate isn't a film's etch rate.", "cluster_smiles": "[OH][Sc]([OH])(<-[OH2])[NH:2][Sc:1](<-[OH2])([Cl])[Cl]", "etchant_smiles": "[ClH:3]", "numbered_atoms": "1 is the centre, 2 leaves it, and 3 or an atom like it attacks. Protons on N, O, S and halogens are free to move, so the names are of the starting forms.", "total_charge": 0, "method": {"search": "A learned potential (OrbMol-v2), with a correction for the solvent that we fitted to DFT, searched at random for the complexes, intermediates and saddles, with protons passing directly or by way of the other molecules. It kept only paths on which the named etchant breaks the named bond, though a water may bind the centre too, and which leave the cluster's other bonds whole. So an attack by another of the molecules, on another bond or on a capping group may be faster. It also left out structures with a further bridge to a metal, which can be much lower. Most of that search ran on a quicker network that we taught to copy the potential, which then refined the lowest. A second search tried more of the waters on each metal, and other ways of sharing them and their protons, at the minima and saddles of the likelier paths, and a third did so again at those that then seemed to decide the barrier. DFT converged those that seemed clearly lower, and ωB97M-V chose among them. B3LYP-D4 binds each of a metal's ligands about 10 kJ/mol more weakly than ωB97M-V. That, and its liking for H₃O⁺, were then allowed for in choosing those forms, the paths and the side wells. All structures are closed shells, so no path by way of radicals, or of the solid's own electrons and holes, was searched.", "structures_and_vibrations": "B3LYP-D4 in PySCF, in a C-PCM continuum of water with SMD's radii (but at least 2 Å for metals), then converged the lowest candidates, followed each saddle downhill to both its ends by relaxations in short steps, and gave the vibrations, by differences of its forces. Its basis is def2-SVP on H to F, and def2-TZVP on heavier atoms without the main groups' f functions, with diffuse functions on N, chalcogens and halogens. Every structure, vibration and energy here is from DFT or beyond. ", "energies": "Final energies are single points by PySCF, in the def2-TZVPD basis with density fitting, in SMD's continuum of water at 25 °C, with SMD18's radii for Br and I and at least 2 Å for each metal. Elements past Kr have def2's scalar-relativistic core potentials, and there is no other relativity, no spin–orbit coupling and no counterpoise correction. The second continuum is C-PCM, with 1.2 times the van der Waals radii (1.32 Å for H, and at least 2.4 Å for metals) and no surface tensions. The values in a vacuum are on the same structures. There most ions with two or more negative charges don't bind their last electrons, which only the basis holds in. CCSD(T) is a composite estimate of its basis limit in a vacuum, with ωB97M-V's solvation energy added: Hartree–Fock in quadruple zeta, MP2's correlation extrapolated from triple and quadruple zeta (both by PySCF), and Psi4's DLPNO-CCSD(T) less its local MP2 in triple zeta, with its normal cut-offs, but for a tight one on pairs and looser ones on triples. The bases are jun-cc-pV(n+d)Z for H, B to F and Al to Cl, cc-pwCVnZ for the d block, and aug-cc-pwCVnZ less its highest diffuse shell for the heavier p block, with core potentials from Cu on. The d block's outer cores and the heavier p block's d shells are correlated, and other cores are frozen. On 14 small reactions of ours, the local approximation was 0.014 eV (0.6% of their mean size) from canonical CCSD(T) on average, and at most 0.04 eV (3%), and bound every complex a little too weakly.", "charges_and_bond_orders": "Charges, Wiberg's bond orders (both in intrinsic atomic orbitals) and frontier levels are ωB97M-V's in SMD. Atoms are numbered by their lines in that point's own structure, and angles are in degrees.", "free_energies": "A free energy adds to each method's energy the zero-point and thermal terms of a rigid rotor and harmonic oscillator, with Grimme's free-rotor entropy for soft modes, at 1 mol/L. Each state is the lowest arrangement that was found for it, with no symmetry number or entropy of conformers, so values are for one bond. Changes of conformer and of hydrogen bonds, the moves of protons away from an intermediate's centre or within the reactants' and products' complexes, and a metal's uptake of water are all taken to be fast.", "barriers_and_rates": "The barrier is the largest rise in free energy along the path, from the separate reactants, their complex, or any intermediate that is reached before that rise's top. B3LYP-D4, with estimated thermal terms, judges which minima off the path are so reached. But where such a minimum seemed deep enough to raise the barrier, and its way in lay within about 30 kJ/mol of that top, ωB97M-V at 25 °C settles it for all methods. Every method's barrier is along the path that is lowest by ωB97M-V, which needn't be its own lowest. Rates are Eyring's, with no tunnelling or recrossing. The continuum is that of pure water at 25 °C at every temperature, which is a rough stand-in for a hot or concentrated bath, and its own entropy is counted in the energy. Bringing molecules together costs a gas's entropy here, so a barrier from the separate reactants probably grows too fast with temperature, by roughly 15 kJ/mol in 100 K, and these rates give no reliable activation energy."}, "known_errors": "These calculations missed their check against measurements, in every method. On 31 measured rates of molecules in water, ωB97M-V's barriers are 13 kJ/mol (17%) off on average, which is over a hundredfold in rate. It orders 49 of 53 clearly different pairs of molecules' rates rightly, but its differences are about as far off as the measured ones are large. Against 19 etch rates of Si, Ge and their compounds, each taken as one site's barrier, it's 27 kJ/mol (30%) off, and orders only 16 of 21 clear pairs rightly, so it doesn't predict selectivities. Its 22 activation energies are 30 kJ/mol (51%) too low on average. No molecule tested an oxidation, fluoride's attack on Si, or any bond of Si or Ge but Si–O, and nothing tested HfO₂, ZrO₂, a low-k film or any III–V compound but AlN. For metals, ωB97M-V's barriers are 15 kJ/mol (29%) too low on average for eight exchanges on dissolved Al and Ga. Against nine etch rates of metals' oxides they are 44 (54%) too low, and order only 8 of 14 clear pairs rightly. In our own tests, three new searches in place of the one, with an earlier and less thorough way of following them up, moved 102 barriers by 4 kJ/mol (6%) on average, 13 of them by over 10, and by at most 26. Converging and vibrating the structures again in a triple-zeta basis on every atom moved 21 smaller cases' barriers by 1.2 kJ/mol (1.4%) on average, and by at most 4. The forces leave out the grid's response. Adding it, on a finer grid, moved 34 structures' free energies by 0.3 kJ/mol on average (0.4% of a typical barrier), and by at most 3.", "separate_reactants": {"about": "The zero of every level is the cluster alone at 1 mol/L, and the etchant together with its waters at 1 mol/L, each in the continuum. That leaves out the coming together of Cl⁻ and H₃O⁺ from a dilute bath, whose free energy is +22 kJ/mol by ωB97M-V at 1 mol/L, from three waters round each. The cluster's form has NH₂(Sc)(Sc) and OH(Sc) in place of the named form's NH(Sc)(Sc) and OH₂(Sc), since none was found that is clearly lower by ωB97M-V. Its metal has taken up no more water there, so the other levels include any that it then binds.", "cluster": {"centre": "Sc6", "centre's_charge": 1.23, "centre's_neighbours": [{"atoms": "Sc6–N5", "group": "NH₂(Sc), which leaves", "length_ang": 2.129, "bond_order": 0.54, "charge": -1.03, "hydrogen_bonds_accepted": 0}, {"atoms": "Sc6–O7", "group": "OH", "length_ang": 1.949, "bond_order": 0.73, "charge": -0.84, "hydrogen_bonds_accepted": 1, "angle_from_the_leaving_atom": 103}, {"atoms": "Sc6–Cl8", "group": "Cl", "length_ang": 2.387, "bond_order": 0.82, "charge": -0.51, "hydrogen_bonds_accepted": 0, "angle_from_the_leaving_atom": 111}, {"atoms": "Sc6–Cl9", "group": "Cl", "length_ang": 2.381, "bond_order": 0.82, "charge": -0.51, "hydrogen_bonds_accepted": 0, "angle_from_the_leaving_atom": 106}], "highest_filled_eV": -10.532, "lowest_empty_eV": 0.423}, "etchant_with_its_waters": {"molecules": "Cl⁻ + H₃O⁺ + 2 H₂O", "highest_filled_eV": -9.665}}, "mechanism": "binding first: the metal takes a new group, beside its waters or in place of one, and the bond breaks afterwards", "lowest_path_found": [{"point": "the reactants' complex", "molecules": "Sc₂H₁₄NO₇Cl₂⁺ + Cl⁻", "free_energy_at_25_C_kJ_per_mol": {"ωB97M-V": -129.8, "PBE0-D3(BJ)": -104.1, "r²SCAN-D4": -111.1, "LC-ωPBE-D3(BJ)": -119.5, "ωB97M-V in C-PCM": -153.8}, "energy_without_thermal_terms_by_ωB97M-V_kJ_per_mol": -207.4, "centre": "Sc6", "centre's_charge": 1.2, "centre's_neighbours": [{"atoms": "Sc6–N5", "group": "NH₂(Sc), which leaves", "length_ang": 2.172, "bond_order": 0.49, "charge": -1.0, "hydrogen_bonds_accepted": 0}, {"atoms": "Sc6–O7", "group": "OH", "length_ang": 1.977, "bond_order": 0.66, "charge": -0.86, "hydrogen_bonds_accepted": 2, "angle_from_the_leaving_atom": 101}, {"atoms": "Sc6–Cl8", "group": "Cl", "length_ang": 2.45, "bond_order": 0.72, "charge": -0.55, "hydrogen_bonds_accepted": 0, "angle_from_the_leaving_atom": 90}, {"atoms": "Sc6–Cl9", "group": "Cl", "length_ang": 2.467, "bond_order": 0.72, "charge": -0.55, "hydrogen_bonds_accepted": 0, "angle_from_the_leaving_atom": 147}, {"atoms": "Sc6–O11", "group": "OH₂", "length_ang": 2.208, "bond_order": 0.32, "charge": -0.71, "hydrogen_bonds_accepted": 0, "angle_from_the_leaving_atom": 82}]}, {"point": "saddle 1", "what": "Between the two ends of its descents, Sc6–Cl10 forms.", "unstable_mode_per_cm": "60i", "that_mode_mostly_changes": ["Sc6–Cl10"], "free_energy_at_25_C_kJ_per_mol": {"ωB97M-V": -103.8, "PBE0-D3(BJ)": -75.7, "r²SCAN-D4": -85.1, "LC-ωPBE-D3(BJ)": -93.6, "ωB97M-V in C-PCM": -134.0}, "energy_without_thermal_terms_by_ωB97M-V_kJ_per_mol": -182.0, "centre": "Sc6", "centre's_charge": 1.16, "centre's_neighbours": [{"atoms": "Sc6–N5", "group": "NH₂(Sc), which leaves", "length_ang": 2.18, "bond_order": 0.47, "charge": -1.0, "hydrogen_bonds_accepted": 0}, {"atoms": "Sc6–O7", "group": "OH", "length_ang": 2.014, "bond_order": 0.61, "charge": -0.85, "hydrogen_bonds_accepted": 2, "angle_from_the_leaving_atom": 93}, {"atoms": "Sc6–Cl8", "group": "Cl", "length_ang": 2.398, "bond_order": 0.81, "charge": -0.52, "hydrogen_bonds_accepted": 0, "angle_from_the_leaving_atom": 100}, {"atoms": "Sc6–Cl9", "group": "Cl", "length_ang": 2.466, "bond_order": 0.7, "charge": -0.56, "hydrogen_bonds_accepted": 0, "angle_from_the_leaving_atom": 153}, {"atoms": "Sc6–Cl10", "group": "Cl", "length_ang": 3.76, "bond_order": 0.09, "charge": -0.74, "hydrogen_bonds_accepted": 2, "angle_from_the_leaving_atom": 71}, {"atoms": "Sc6–O11", "group": "OH₂", "length_ang": 2.241, "bond_order": 0.3, "charge": -0.7, "hydrogen_bonds_accepted": 0, "angle_from_the_leaving_atom": 85}]}, {"point": "intermediate 1", "what": "an intermediate with the bond whole, and a new group other than water on the metal", "molecules": "Sc₂H₁₄NO₇Cl₃", "free_energy_at_25_C_kJ_per_mol": {"ωB97M-V": -151.2, "PBE0-D3(BJ)": -118.1, "r²SCAN-D4": -127.5, "LC-ωPBE-D3(BJ)": -140.4, "ωB97M-V in C-PCM": -190.5}, "energy_without_thermal_terms_by_ωB97M-V_kJ_per_mol": -217.9, "centre": "Sc6", "centre's_charge": 1.06, "centre's_neighbours": [{"atoms": "Sc6–N5", "group": "NH₂(Sc), which leaves", "length_ang": 2.214, "bond_order": 0.43, "charge": -1.0, "hydrogen_bonds_accepted": 0}, {"atoms": "Sc6–O7", "group": "OH₂", "length_ang": 2.213, "bond_order": 0.32, "charge": -0.74, "hydrogen_bonds_accepted": 0, "angle_from_the_leaving_atom": 86}, {"atoms": "Sc6–Cl8", "group": "Cl", "length_ang": 2.478, "bond_order": 0.69, "charge": -0.57, "hydrogen_bonds_accepted": 0, "angle_from_the_leaving_atom": 90}, {"atoms": "Sc6–Cl9", "group": "Cl", "length_ang": 2.479, "bond_order": 0.69, "charge": -0.57, "hydrogen_bonds_accepted": 0, "angle_from_the_leaving_atom": 93}, {"atoms": "Sc6–Cl10", "group": "Cl", "length_ang": 2.508, "bond_order": 0.66, "charge": -0.59, "hydrogen_bonds_accepted": 0, "angle_from_the_leaving_atom": 169}, {"atoms": "Sc6–O11", "group": "OH₂", "length_ang": 2.187, "bond_order": 0.34, "charge": -0.73, "hydrogen_bonds_accepted": 0, "angle_from_the_leaving_atom": 84}]}, {"point": "saddle 2", "what": "Between the two ends of its descents, Sc6–N5 breaks and H23 moves from O11 to N5.", "unstable_mode_per_cm": "1167i", "that_mode_mostly_changes": ["N5–H23", "O11–H23"], "free_energy_at_25_C_kJ_per_mol": {"ωB97M-V": -79.8, "PBE0-D3(BJ)": -57.1, "r²SCAN-D4": -73.8, "LC-ωPBE-D3(BJ)": -74.3, "ωB97M-V in C-PCM": -106.8}, "energy_without_thermal_terms_by_ωB97M-V_kJ_per_mol": -139.6, "centre": "Sc6", "centre's_charge": 1.06, "centre's_neighbours": [{"atoms": "Sc6–N5", "group": "NH₂(Sc), which leaves", "length_ang": 2.547, "bond_order": 0.2, "charge": -0.94, "hydrogen_bonds_accepted": 1}, {"atoms": "Sc6–O7", "group": "OH₂", "length_ang": 2.138, "bond_order": 0.4, "charge": -0.74, "hydrogen_bonds_accepted": 0, "angle_from_the_leaving_atom": 100}, {"atoms": "Sc6–Cl8", "group": "Cl", "length_ang": 2.403, "bond_order": 0.83, "charge": -0.49, "hydrogen_bonds_accepted": 0, "angle_from_the_leaving_atom": 162}, {"atoms": "Sc6–Cl9", "group": "Cl", "length_ang": 2.524, "bond_order": 0.56, "charge": -0.56, "hydrogen_bonds_accepted": 1, "angle_from_the_leaving_atom": 83}, {"atoms": "Sc6–Cl10", "group": "Cl", "length_ang": 2.436, "bond_order": 0.71, "charge": -0.53, "hydrogen_bonds_accepted": 0, "angle_from_the_leaving_atom": 84}, {"atoms": "Sc6–O11", "group": "OH₂", "length_ang": 2.13, "bond_order": 0.41, "charge": -0.81, "hydrogen_bonds_accepted": 0, "angle_from_the_leaving_atom": 64}], "other_changing_bonds": [{"atoms": "N5–H23", "length_ang": 1.348, "bond_order": 0.38}, {"atoms": "O11–H23", "length_ang": 1.181, "bond_order": 0.44}]}, {"point": "the products' complex", "molecules": "ScH₆O₃Cl₃ + ScH₈NO₄", "free_energy_at_25_C_kJ_per_mol": {"ωB97M-V": -186.5, "PBE0-D3(BJ)": -162.8, "r²SCAN-D4": -173.5, "LC-ωPBE-D3(BJ)": -181.4, "ωB97M-V in C-PCM": -222.9}, "energy_without_thermal_terms_by_ωB97M-V_kJ_per_mol": -250.6, "centre": "Sc6", "centre's_charge": 1.07, "centre's_neighbours": [{"atoms": "Sc6–N5", "group": "NH₃(Sc), which leaves", "length_ang": 6.032, "bond_order": 0, "charge": -0.81, "hydrogen_bonds_accepted": 0}, {"atoms": "Sc6–O7", "group": "OH₂", "length_ang": 2.109, "bond_order": 0.45, "charge": -0.72, "hydrogen_bonds_accepted": 0}, {"atoms": "Sc6–Cl8", "group": "Cl", "length_ang": 2.448, "bond_order": 0.73, "charge": -0.55, "hydrogen_bonds_accepted": 0}, {"atoms": "Sc6–Cl9", "group": "Cl", "length_ang": 2.504, "bond_order": 0.59, "charge": -0.55, "hydrogen_bonds_accepted": 1}, {"atoms": "Sc6–Cl10", "group": "Cl", "length_ang": 2.462, "bond_order": 0.69, "charge": -0.56, "hydrogen_bonds_accepted": 0}, {"atoms": "Sc6–O11", "group": "OH₂", "length_ang": 2.152, "bond_order": 0.38, "charge": -0.73, "hydrogen_bonds_accepted": 0}, {"atoms": "Sc6–O12", "group": "OH₂", "length_ang": 2.224, "bond_order": 0.32, "charge": -0.7, "hydrogen_bonds_accepted": 0}]}], "barrier": {"at_25_C_kJ_per_mol": {"ωB97M-V": 71.4, "PBE0-D3(BJ)": 60.9, "r²SCAN-D4": 53.7, "LC-ωPBE-D3(BJ)": 66.1, "ωB97M-V in C-PCM": 83.7}, "range_over_the_methods_kJ_per_mol": 30.0, "that_range_as_percent_of_ωB97M-V's_barrier": 42, "by_ωB97M-V_it_runs": "from intermediate 1 to saddle 2", "its_parts_by_ωB97M-V_kJ_per_mol": {"energy_in_a_vacuum": 5.3, "the_continuum": 73.1, "zero_point_energy": -9.9, "thermal_enthalpy": -2.6, "minus_T_times_entropy": 5.6}, "the_same_rise_by_the_structures'_B3LYP-D4_kJ_per_mol": 69.2}, "rates": [{"celsius": 25, "barrier_by_ωB97M-V_kJ_per_mol": 71.4, "log10_of_the_rate_per_second_with_1_mol_per_L_of_etchant_with_its_parts_together": {"ωB97M-V": 0.3, "PBE0-D3(BJ)": 2.1, "r²SCAN-D4": 3.4, "LC-ωPBE-D3(BJ)": 1.2, "ωB97M-V in C-PCM": -1.9}}, {"celsius": 80, "barrier_by_ωB97M-V_kJ_per_mol": 72.3, "log10_of_the_rate_per_second_with_1_mol_per_L_of_etchant_with_its_parts_together": {"ωB97M-V": 2.2, "PBE0-D3(BJ)": 3.7, "r²SCAN-D4": 4.8, "LC-ωPBE-D3(BJ)": 2.9, "ωB97M-V in C-PCM": 0.3}}], "net_reaction": {"about": "That bond's reaction with the neutral reagent, between separate molecules in the continuum with no explicit water, each at 1 mol/L but for water, which is pure. The form of [OH][Sc]([OH])(<-[OH2])[NH][Sc](<-[OH2])([Cl])[Cl] that is used has NH₂(Sc)(Sc) and OH(Sc) in place of the named form's NH(Sc)(Sc) and OH₂(Sc), since none was found that is clearly lower by ωB97M-V. The form of [NH2][Sc]([OH])([OH])<-[OH2] that is used has NH₃(Sc) and OH(Sc) in place of the named form's NH₂(Sc) and OH₂(Sc), since none was found that is clearly lower by ωB97M-V. Against eight measured equilibria, ωB97M-V's net reactions are 28 kJ/mol (109%) too favourable for the four in which HF replaces a borate's OH, and 6 (47%) off on average for the rest.", "smiles": "Cl + [OH][Sc]([OH])(<-[OH2])[NH][Sc](<-[OH2])([Cl])[Cl] >> [NH2][Sc]([OH])([OH])<-[OH2] + [OH2]->[Sc]([Cl])([Cl])[Cl]", "free_energy_at_25_C_kJ_per_mol": {"ωB97M-V": -87.2, "PBE0-D3(BJ)": -85.4, "r²SCAN-D4": -88.3, "LC-ωPBE-D3(BJ)": -81.8, "CCSD(T)": -90.7, "ωB97M-V in C-PCM": -79.3}, "energy_without_thermal_terms_by_ωB97M-V_kJ_per_mol": -79.1}, "starts_in_the_search": 10038, "series": ["MCl₂(H₂O)–NHM(OH)₂(H₂O), in which what changes is the element M", "ScCl₂(H₂O)–NHSc(OH)₂(H₂O) with each etchant"], "structures_ang": {"the separate cluster": ["O -0.447 -0.907 1.750", "Sc -0.114 -1.433 -0.293", "O -1.420 -2.683 -0.954", "O 1.736 -1.859 -0.583", "N -0.425 0.530 -1.182", "Sc 0.366 2.168 -0.075", "O 0.136 1.602 1.776", "Cl -0.816 4.180 -0.576", "Cl 2.656 2.326 -0.706", "H -1.290 -1.116 2.184", "H -1.351 -3.547 -1.381", "H -0.036 0.534 -2.133", "H 2.232 -2.561 -1.023", "H -1.438 0.659 -1.299", "H 0.461 2.026 2.584", "H -0.251 0.081 1.909"], "the reactants' complex": ["O 2.139 -0.940 -0.048", "Sc 1.008 0.901 -0.463", "O 2.326 2.164 0.117", "O -0.476 2.347 -1.185", "N -0.146 0.634 1.397", "Sc -0.770 -1.372 1.948", "O -0.041 -2.411 0.431", "Cl 1.059 -1.495 3.573", "Cl -2.305 -2.768 3.284", "Cl -3.138 0.832 -1.570", "O -2.680 -0.685 1.076", "O -0.327 -0.570 -1.530", "O 1.902 0.917 -2.522", "H 1.510 -1.688 0.152", "H 3.080 2.704 -0.148", "H -0.551 3.196 -0.721", "H -1.402 2.006 -1.305", "H -0.957 1.257 1.327", "H -0.107 -3.372 0.334", "H 2.784 -0.917 0.677", "H -1.254 -0.257 -1.649", "H -3.455 -1.260 1.172", "H -2.808 -0.173 0.235", "H -0.382 -1.390 -0.975", "H 0.428 1.020 2.153", "H 1.723 0.177 -3.124", "H 2.839 1.143 -2.638"], "saddle 1": ["O 2.292 -0.857 0.059", "Sc 1.102 0.832 -0.642", "O 2.343 2.208 -0.118", "O -0.576 2.074 -1.333", "N -0.127 0.578 1.163", "Sc -1.027 -1.331 1.707", "O 0.235 -2.374 0.534", "Cl -0.015 -1.686 3.853", "Cl -2.804 -3.036 1.569", "Cl -2.901 0.137 -1.203", "O -2.736 -0.094 2.463", "O -0.014 -0.856 -1.666", "O 1.963 0.891 -2.695", "H 1.661 -1.592 0.340", "H 3.147 2.630 -0.446", "H -1.445 1.581 -1.341", "H -0.492 2.496 -2.203", "H -0.829 1.324 1.174", "H 0.250 -3.341 0.534", "H 2.910 -0.708 0.791", "H -0.978 -0.632 -1.694", "H -3.640 -0.435 2.374", "H -2.795 0.870 2.371", "H 0.025 -1.626 -1.041", "H 0.505 0.804 1.940", "H 2.429 1.670 -3.038", "H 1.520 0.473 -3.451"], "intermediate 1": ["O 1.818 0.279 0.882", "Sc 0.318 1.069 -0.176", "O 0.957 3.231 0.061", "O 1.750 1.234 -1.920", "N -0.480 -0.836 -0.862", "Sc -0.896 -2.586 0.429", "O 1.011 -2.101 1.444", "Cl -3.066 -2.937 -0.713", "Cl 0.434 -4.104 -1.009", "Cl -1.336 -4.236 2.266", "O -1.751 -1.108 1.796", "O -1.009 2.070 -1.718", "O -1.004 1.295 1.316", "H 2.754 0.326 0.642", "H 1.797 3.512 -0.336", "H 2.471 0.588 -1.982", "H 1.390 1.319 -2.817", "H 0.155 -1.201 -1.580", "H 1.404 -1.182 1.238", "H 1.727 -2.742 1.324", "H 0.943 3.615 0.953", "H -1.737 -1.300 2.745", "H -1.492 -0.125 1.671", "H -1.190 3.018 -1.614", "H -1.360 -0.667 -1.360", "H -1.855 1.662 -1.959", "H -1.753 1.906 1.281"], "saddle 2": ["O 1.591 1.091 -1.032", "Sc 0.381 1.070 0.579", "O 1.729 1.041 1.983", "O -1.454 1.122 -0.718", "N -0.295 -1.096 0.879", "Sc 0.247 -2.410 -1.234", "O 0.920 -0.817 -2.491", "Cl 0.406 -4.189 -2.842", "Cl -2.089 -1.702 -1.876", "Cl 2.480 -2.543 -0.269", "O -0.577 -3.528 0.382", "O 0.234 3.297 0.310", "O -1.163 1.586 2.162", "H 2.550 1.159 -0.925", "H 1.662 0.934 2.940", "H -1.508 1.810 -1.400", "H -1.725 0.280 -1.154", "H 0.245 -1.181 1.748", "H 1.247 0.017 -1.943", "H 0.316 -0.490 -3.175", "H 0.979 3.740 -0.128", "H -1.500 -3.817 0.319", "H -0.546 -2.417 0.784", "H 0.005 3.847 1.076", "H -1.247 -0.848 1.170", "H -2.011 1.977 1.899", "H -0.878 2.067 2.954"], "the products' complex": ["O -2.475 -0.150 -3.244", "Sc -1.315 -0.399 -1.688", "O -2.029 -0.267 0.185", "O 0.667 -0.757 -1.834", "N -1.669 -2.669 -1.661", "Sc 1.706 0.916 1.823", "O 2.126 0.436 -0.187", "Cl 3.669 2.379 1.792", "Cl 0.069 2.730 1.276", "Cl 2.830 -1.010 2.866", "O 0.011 -0.404 1.700", "O 1.183 1.461 3.915", "O -0.875 1.778 -1.561", "H -2.475 -0.649 -4.072", "H -2.675 0.392 0.476", "H 1.744 1.165 4.650", "H 1.039 -1.616 -2.079", "H -2.662 -2.899 -1.561", "H 2.818 0.903 -0.678", "H 1.525 -0.080 -0.878", "H 0.876 2.353 4.145", "H 0.156 -1.350 1.853", "H -0.837 -0.316 1.117", "H -1.185 -3.131 -0.886", "H -1.350 -3.131 -2.518", "H -0.531 2.110 -0.699", "H -0.343 2.207 -2.250"]}, "run_times": ["search by a learned potential (OrbMol-v2) plus a model of solvation (27 atoms): 613 s on 32 vCPUs (Intel Xeon).", "convergence of saddles, with the descents to their ends, by B3LYP-D4 in C-PCM water, in PySCF, 2 runs (27 atoms): 1,179 to 1,504 s each on 16 vCPUs (AMD EPYC).", "relaxation of the lowest candidates by B3LYP-D4 in C-PCM water, in PySCF, 4 runs (27 atoms): 639 to 1,082 s each on 16 vCPUs (AMD EPYC, Intel Xeon).", "search by a learned potential (OrbMol-v2) plus a model of solvation, 11 runs (11 to 27 atoms): 44 to 959 s each on 16 vCPUs (AMD EPYC, Intel Xeon).", "vibrations by B3LYP-D4 in C-PCM water, in PySCF, 5 runs (27 atoms): 1,204 to 2,043 s each on 32 vCPUs (AMD EPYC, Intel Xeon).", "def2-TZVPD single points in PySCF, in four functionals in SMD water, and in ωB97M-V also in C-PCM and a vacuum, 6 runs (27 atoms): 708 to 1,299 s each on 8 vCPUs (AMD EPYC, Intel Xeon).", "relaxation of the lowest candidates by B3LYP-D4 in C-PCM water, in PySCF (16 atoms): 390 s on 8 vCPUs (AMD EPYC).", "vibrations by B3LYP-D4 in C-PCM water, in PySCF (16 atoms): 499 s on 16 vCPUs (AMD EPYC).", "relaxation of the lowest candidates by B3LYP-D4 in C-PCM water, in PySCF, 5 runs (2 to 11 atoms): 16 to 324 s each on 4 vCPUs (AMD EPYC, Intel Xeon).", "vibrations by B3LYP-D4 in C-PCM water, in PySCF, 4 runs (2 to 11 atoms): 7 to 174 s each on 4 vCPUs (AMD EPYC).", "search by a learned potential (OrbMol-v2) plus a model of solvation, 2 runs (2 to 7 atoms): 9 to 157 s each on 4 vCPUs (AMD EPYC).", "def2-TZVPD single points in PySCF, in four functionals in SMD water, and in ωB97M-V also in C-PCM and a vacuum, 5 runs (2 to 16 atoms): 9 to 586 s each on 4 vCPUs (AMD EPYC)."]}